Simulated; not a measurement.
{"formula": "PbBi2Nb2O9", "space_group": "Cmc2_1", "property": "relaxed structure and formation energy", "method": {"name": "r²SCAN", "program": "dft", "known_error": "On oxides and halides in our tests, it missed measured formation enthalpies by 0.07 eV per atom and volumes by 1% on average. Its competing phases and elements may have used any of our builds. Put on one zero, their energies agreed within 0.13 meV per atom in nine of ten, but about one magnetic run in fifty ended in another state."}, "notes": ["A learned potential took the relaxation's first steps, and DFT finished it. No distortion of lower symmetry was looked for, except any that an order of spins or orbitals brings, so the crystal may be unstable against one.", "The values with spin–orbit coupling rest on a further run, with no atom moved. All the others leave it out. In our tests on four compounds of Pb, formation energies lay 0.12 eV per atom below measured enthalpies on average without the coupling, and 0.03 below with it.", "The hull is built from a list of measured and predicted phases of these elements, in the same method. Most of those were relaxed by a learned potential and then loosely by DFT, which in a few left the potential's cell as it was.", "In our tests the cohesive energies of 22 transition metals missed by 0.4 eV per atom on average, and a compound carries its elements' errors in proportion.", "Without spin–orbit coupling, which lowers free atoms of Tl, Pb, Bi and Po, the cohesive energy is too high.", "A label such as O1 counts that element's sites, in the structure's order.", "The formation energy is relative to fcc Pb, rhombohedral Bi, bcc Nb and O₂ molecules."], "structure": {"cell": {"a": 24.987, "b": 5.599, "c": 5.64}, "sites": [["Pb", "4a", 0, 0.2457, 0], ["Bi", "8b", 0.2001, 0.2788, 0.062], ["Nb", "8b", 0.0848, 0.2496, 0.4782], ["O", "4a", 0, 0.2095, 0.4309], ["O", "8b", 0.071, 0.4879, 0.7079], ["O", "8b", 0.0858, 0.0204, 0.1792], ["O", "8b", 0.158, 0.3081, 0.4372], ["O", "8b", 0.2498, 0.0199, 0.2608]], "relaxed_in": "r²SCAN", "before_relaxation": {"source": "a calculated one from the Materials Project", "space_group": "Cmc2_1", "cell": {"a": 25.368, "b": 5.658, "c": 5.7}, "sites": [["Pb", "4a", 0, 0.2456, 0], ["Bi", "8b", 0.2007, 0.2846, 0.0564], ["Nb", "8b", 0.085, 0.2486, 0.4775], ["O", "4a", 0, 0.2006, 0.4299], ["O", "8b", 0.0699, 0.4756, 0.7174], ["O", "8b", 0.0879, 0.0313, 0.167], ["O", "8b", 0.1576, 0.3213, 0.4374], ["O", "8b", 0.2485, 0.0176, 0.266]]}}, "values": {"formation_energy_eV_per_atom": -2.16, "energy_above_hull_meV_per_atom": 0, "cohesive_energy_eV_per_atom": 5.43, "band_gap_eV": 2.72, "gap_is_direct": false, "least_direct_gap_eV": 3.01, "density_g_per_cm3": 8.04, "volume_Å3_per_atom": 14.09, "magnetic_order": "none", "formation_energy_with_spin_orbit_eV_per_atom": -2.069, "band_gap_with_spin_orbit_eV": 2.63, "least_direct_gap_with_spin_orbit_eV": 2.96, "dimensions_of_bonding": 3, "is_polar": true, "nearest_neighbours_Å": {"Nb–O": 1.87, "Bi–O": 2.16, "Pb–O": 2.44}, "neighbours": {"Pb": "8 O at 2.44 to 2.78 Å [1 more O at 3.07 Å]", "Bi": "6 O at 2.16 to 2.69 Å", "Nb": "6 O (3 at 1.87 to 1.89 and 3 at 2.12 to 2.15 Å) [NbO₆ octahedron, uneven bonds, angles 80 to 102°]", "O1": "2 Nb at 2.15 Å (161° apart) and 2 Pb at 2.44 and 2.58 Å", "O2": "2 Nb at 1.89 and 2.15 Å (160° apart) and 2 Pb at 2.60 and 2.78 Å", "O3": "2 Nb at 1.89 and 2.12 Å (164° apart) and 1 Pb at 2.68 Å", "O4": "1 Nb at 1.87 Å and 2 Bi at 2.37 and 2.64 Å", "O5": "4 Bi (3 at 2.16 to 2.39 and 1 at 2.69 Å)"}, "shortest_distances_of_other_pairs_Å": {"Pb–Nb": 3.43, "Bi–Nb": 3.72, "Bi–Bi": 3.75, "Pb–Pb": 3.94, "Nb–Nb": 3.97}, "lowest_mixture_of_other_formulas": [{"formula": "Bi4Nb2O11", "space_group": "P-1", "share_of_atoms": 0.434, "formation_energy_eV_per_atom": -2.01, "structure_is_by_analogy": true}, {"formula": "Pb14Nb10O39", "space_group": "Amm2", "share_of_atoms": 0.321, "formation_energy_eV_per_atom": -2.252, "structure_is_from": "the Materials Project"}, {"formula": "BiNbO4", "space_group": "Pnna", "share_of_atoms": 0.245, "formation_energy_eV_per_atom": -2.304, "structure_is_from": "the Materials Project"}], "energy_above_that_mixture_meV_per_atom": 0}, "measured": ["The measured optical gap is 2.88 eV, at an unstated temperature, by diffuse reflectance, on a powder, taken here to be of the form with space group Cmc2_1 (Kim et al., Journal of the American Chemical Society, 2004).", "Measured: optical gap 2.88 eV.", "Measured: volume 13.78 Å³/atom (diffraction)."], "notes_on_the_results": {"notes": ["Through its 8 O, Pb shares faces with 2 Nb, edges with 2 Pb and 4 Nb, and corners with 2 Pb and 2 Nb. Through its 6 O, Bi shares edges with 6 Bi, and corners with 2 Bi (Bi–O–Bi 118°) and 2 Nb. Through its 6 O, Nb shares a face with 1 Pb, edges with 2 Pb, and corners with 1 Pb, 2 Bi and 5 Nb (Nb–O–Nb 160 to 164°).", "Another structure of this formula, one from the Materials Project in space group I4/mmm, lies 29 meV per atom above the crystal.", "The relaxed crystal is itself among the listed phases, one from the Materials Project, and the Materials Project or the COD lists a sample in its space group.", "No moments survive from a start with parallel spins.", "The band gap is indirect, from the zone-boundary point k = (0.5, 0.5, 0.5) to the zone-boundary point k = (1, 0, 0). The least direct gap lies at Γ. Here k is in the reciprocal axes of the conventional cell.", "Without spin–orbit coupling, a wide gap in r²SCAN of an oxide of Bi is typically within about 10% of the measured edge of absorption."]}, "run_times": {"relaxation_and_ground_state": ["The learned potential PET-MAD, first guess at the structure, which DFT may not use (28 atoms): 16 s on 4 vCPUs (AMD EPYC).", "r²SCAN single point, 2 runs (28 atoms): 21 s (20 k-points) and 54 s (36 k-points, spin-polarised) on 4 vCPUs (AMD EPYC).", "r²SCAN single point (28 atoms, 100 k-points): 22 s on 16 vCPUs (AMD EPYC).", "r²SCAN relaxation (28 atoms, 36 k-points, 7 steps): 47 s on 16 vCPUs (Intel Xeon).", "r²SCAN single point with band energies, 2 runs (28 atoms, 36 k-points): 17 s (bands at 15 k-points) and 20 s (bands at 43 k-points) on 16 vCPUs (AMD EPYC).", "r²SCAN+SOC single point with band energies (28 atoms, 20 k-points, bands at 12 k-points): 45 s on 16 vCPUs (AMD EPYC).", "Together these used 46 vCPU-minutes."]}}